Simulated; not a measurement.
{"formula": "Ba2MgWO6", "space_group": "Fm-3m", "property": "the electronic and static permittivities, Born charges and optical vibrations at Γ", "method": {"name": "the dielectric response, starting from the crystal as relaxed in B3LYP", "program": "our DFT code", "run_in": "B3LYP", "as_run": ["Our DFT code calculated the response to a field and the vibrations at Γ by perturbation theory in B3LYP, for the relaxed crystal."], "by_quantity": ["birefringence: B3LYP, of the electrons alone, at long wavelengths; in size", "refractive index: B3LYP, of the electrons alone, at long wavelengths"], "in_general": "Perturbation theory gives the electronic permittivity and, except in most magnets, the Born charges. Where it can't take the ground state's functional, another stands in. Harmonic vibrations give the ions' part. Against measurements, r²SCAN's electronic permittivity was typically 5% off (HSE06's 2%), at worst 31% high or 66% low, and the top frequency 3%. Across 120 crystals, r²SCAN's static permittivity was typically 4% off below 20, and 21% above. Our DFT code gives the electrons' response and force constants. A repeat uses VASP. Our own scripts take slopes where runs give only forces or Berry phases, impose symmetry and sum rules, find the modes, and apply Gonze and Lee's formulas."}, "notes": ["Our DFT code calculated the response to a field and the vibrations at Γ by perturbation theory in B3LYP, for the relaxed crystal."], "structure": {"cell": {"a": 8.184}, "sites": [["Ba", "8c", 0.25, 0.25, 0.25], ["Mg", "4a", 0, 0, 0], ["W", "4b", 0.5, 0.5, 0.5], ["O", "24e", 0.2632, 0, 0]], "relaxed_in": "B3LYP", "starting_structure": "a measured one from the Crystallography Open Database"}, "values": {"electronic_permittivity": 3.99, "static_permittivity": 24.9, "refractive_index": 1.997, "birefringence": 0, "lowest_optical_vibration_at_Γ_in_cm⁻¹": 118, "highest_vibration_at_Γ_without_the_longitudinal_shift_in_cm⁻¹": 803, "highest_vibration_at_Γ_with_the_longitudinal_shift_in_cm⁻¹": 803}, "notes_on_the_results": {"notes": ["Electronic permittivity ε∞, with the ions held: 3.99. Well below the gap and above the vibrations, the mean gives a refractive index of 1.997.", "Born charges in e, as means over directions: Ba +2.75, Mg +2.90, W +6.60, O −2.50 (principal values −3.72, −1.89 and −1.89).", "Static permittivity, with the ions free and the cell held: 24.9. Of the 20.9 that the ions add to the mean, 9.72 comes from the vibration at 252 cm⁻¹ (kinetic energy 70% Mg and 25% O), 8.57 from that at 127 cm⁻¹ (52% Ba, 27% W and 20% O) and 1.90 from that at 321 cm⁻¹ (43% O, 34% W and 23% Mg). The polar vibrations' mean frequency, weighted by what each adds and taken over inverse squares, is 172 cm⁻¹.", "Optical vibrations at Γ, without the longitudinal shift, in cm⁻¹: 118 (×3), 127* (×3), 133 (×3), 252* (×3), 266 (×3), 321* (×3), 442 (×3), 525 (×2), 575* (×3), 803. Those marked * are infrared-active. The lowest one's kinetic energy is 100% Ba, and the highest one's 100% O. With the field that a long polar wave brings, the polar vibrations reach 689 cm⁻¹ at most, so the highest frequency is still the 803 of one that isn't polar."]}, "run_times": {"this_calculation": ["Our DFT code, B3LYP DFPT Γ-point phonons with their ground state (10 atoms, 4×4×4 k-mesh): 2.9 min on 16 vCPUs (AMD EPYC).", "Our DFT code, B3LYP single point (10 atoms, 16 k-points): 5 s on 16 vCPUs (AMD EPYC).", "Our DFT code, B3LYP DFPT permittivity and Born charges with their ground state, 2 runs (10 atoms): 17 s (16 k-points) and 52 s (4×4×4 k-mesh) on 16 vCPUs (Intel Xeon).", "Together these used 65 vCPU-minutes."]}}